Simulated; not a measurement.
{"formula": "Y3Mg3Ir2Cu", "space_group": "P-62m", "property": "Mössbauer parameters", "of": {"nucleus": "193Ir"}, "method": {"name": "r²SCAN", "program": "dft", "known_error": "These runs use's own PAW data, which differ from the ground state's."}, "notes": ["Spin–orbit coupling is left out, which can move the gradients at and beside Ir. In our tests it moved some heavy elements' by next to nothing, and Bi's in Bi₂Se₃ by over half."], "structure": {"cell": {"a": 7.339, "c": 3.975}, "sites": [["Y", "3f", 0.4177, 0, 0], ["Mg", "3g", 0.7543, 0, 0.5], ["Ir", "2d", "1/3", "2/3", 0.5], ["Cu", "1a", 0, 0, 0]], "relaxed_in": "r²SCAN", "starting_structure": "a calculated one from the Open Quantum Materials Database"}, "values": {"sites": {"Ir": {"isomer_shift_mm_per_s": 2.16, "quadrupole_splitting_mm_per_s": 2.46, "Vzz_1e21_V_per_m2": 15.9, "asymmetry": 0, "Vzz_axis": "along c"}}}, "ground_state": {"method": "r²SCAN", "program": "dft", "energy_above_hull_meV_per_atom": 0, "magnetic_order": "none"}, "notes_on_the_results": {"notes": ["The parameters are for atoms at rest. Velocities are for the γ ray of 73 keV. The splitting has the sign of eQVzz, for the ground level's tabulated quadrupole moment Q of +751 mb (Stone, IAEA, INDC(NDS)-0833, 2021).", "By Löwdin's projections in the DFT code, Ir's d orbitals hold 8.39 electrons, and dxy + dx²−y² − (dxz + dyz)/2 − dz² is +0.02, with z along the axis of Vzz. These counts move charge from anions to cations, so they compare only between sites with like neighbours, and to about 0.03 electron. A positive imbalance makes Vzz more positive, but uneven p orbitals, which aren't counted, often outweigh it.", "The isomer shift is against Ir metal, from the density at the nucleus by a straight line that is fitted to the measured shifts of 7 sites. So few sites make the known error itself unsure, and five of them are complex ions, which we calculated in salts of our own choice."]}, "run_times": {"this_property": ["r²SCAN single point with electric field gradients (9 atoms, 2,541 k-points): 76 s on 4 vCPUs (Intel Xeon).", "r²SCAN single point with electric field gradients on a coarser k-mesh as a check (9 atoms, 1,296 k-points): 99 s on 4 vCPUs (Intel Xeon).", "r²SCAN single point (9 atoms, 637 k-points): 29 s on 4 vCPUs (AMD EPYC).", "Together these used 14 vCPU-minutes."]}}